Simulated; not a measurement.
{"formula": "V2Ru5SiB2", "space_group": "P4/mbm", "property": "electric field gradients and quadrupole couplings", "method": {"name": "r²SCAN", "program": "dft", "known_error": "In our tests on 74 crystals, none a known magnet or with a U, 83 quadrupole couplings lay typically 10% from the measured ones, but small ones can be far off, and in four salts with nearly degenerate d orbitals Fe's Mössbauer splittings were mostly 1.6 to 3 times too large."}, "notes": ["The gradients are for atoms at rest. Vzz is the tensor's principal value of largest size. A coupling is the size of eQVzz/h, for the isotope's tabulated quadrupole moment Q (Stone, IAEA, INDC(NDS)-0833, 2021). A site's number counts its element's sites in the structure's order.", "The gradients are those of the magnetic state, whose order, uneven filling of the orbitals or slight distortion can give a site a gradient or an asymmetry that the structure's symmetry forbids. Where it makes a site's atoms differ, the largest is given. An NQR line leaves out the hyperfine field of that order, which would split it.", "The remaining notes are on the crystal's structure and ground state.", "r²SCAN can give a metal moments that are too large, or that the real one lacks, and can choose the wrong order."], "caution": "Some of these results are doubtful; see the notes after them.", "values": {"sites": {"V": {"Vzz_1e21_V_per_m2": 3.56, "asymmetry": 0.52, "isotope": "51V", "quadrupole_coupling_size_MHz": 4.48, "highest_NQR_line_MHz": 0.933}, "Ru1": {"Vzz_1e21_V_per_m2": -3.34, "asymmetry": 0.39, "isotope": "101Ru", "quadrupole_coupling_size_MHz": 37.2, "highest_NQR_line_MHz": 10.8}, "Ru2": {"Vzz_1e21_V_per_m2": -2.87, "asymmetry": 0.61, "isotope": "101Ru", "quadrupole_coupling_size_MHz": 31.9, "highest_NQR_line_MHz": 9.01}, "Si": {"Vzz_1e21_V_per_m2": 2.48, "asymmetry": 0.0}, "B": {"Vzz_1e21_V_per_m2": -0.14, "asymmetry": 0.95, "Vzz_axis": "along c", "isotope": "11B", "quadrupole_coupling_size_MHz": 0.142, "highest_NQR_line_MHz": 0.081}}}, "structure": {"cell": {"a": 9.068, "c": 2.882}, "sites": [["V", "4g", 0.1764, 0.6764, 0], ["Ru", "2c", 0, 0.5, 0.5], ["Ru", "8j", 0.0707, 0.2093, 0.5], ["Si", "2a", 0, 0, 0], ["B", "4g", 0.3743, 0.8743, 0]], "relaxed_in": "r²SCAN", "starting_structure": "a calculated one from the Alexandria database"}, "ground_state": {"method": "r²SCAN", "program": "dft", "energy_above_hull_meV_per_atom": 0, "magnetic_order": "ferromagnetic", "kind_of_order_is_decided_in_this_method": false}, "notes_on_the_results": {"notes": ["By Löwdin's projections, B's p orbital along the axis of Vzz holds 0.85 electrons, and the two across it 0.89 each on average. These counts move charge from anions to cations, so they compare only between sites with like neighbours, and to about 0.03 electron. In our tests an imbalance of under 0.2 electron followed the gradient poorly.", "At V, Ru1, Ru2 and Si, a coarser mesh of k-points may change the gradient by up to a quarter, or by 0.04 × 10²¹ V/m² where it is small.", "Where the asymmetry is near 1, Vzz's sign and axis say little.", "The remaining notes are on the crystal's structure and ground state.", "The magnetic order is undecided, since the lowest states are too close to rank with confidence."]}, "run_times": {"this_property": ["r²SCAN single point with electric field gradients, 2 runs (20 atoms, spin-polarised): 60 s (352 k-points) and 1.8 min (750 k-points) on 16 vCPUs (AMD EPYC).", "r²SCAN single point (20 atoms, 352 k-points, spin-polarised): 61 s on 16 vCPUs (AMD EPYC).", "Together these used 61 vCPU-minutes."]}}